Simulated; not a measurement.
{"formula": "Cs3CrS4", "space_group": "Cm", "property": "magnetic ground state among collinear orders", "method": {"name": "r²SCAN+rVV10", "program": "dft", "known_error": "On metals of V to Ni other than oxides and halides in our tests, it told rightly whether a magnet has a net moment or is an antiferromagnet in 82 of 96, made strong magnets' net moments 14% too large on average, and gave moments to 13 of 22 that have no magnetic order. Its competing phases and elements may have used any of our builds. Put on one zero, their energies agreed within 0.13 meV per atom in nine of ten, but about one magnetic run in fifty ended in another state."}, "notes": ["The moments are spins alone, and a site's is that within a sphere whose radius is about 0.4 of its atom's shortest bond.", "A label such as S3 counts that element's sites, in the structure's order.", "Plain r²SCAN's moments in the antiferromagnetic metals that we tested were about right where the measured ones are large, but 1 to 2 μB too high where those are about 2 μB or less. Plain r²SCAN also gives moments, small or large, to many metals that have no magnetic order.", "Without a U, r²SCAN+rVV10 can turn an insulating sulfide or selenide with moments into a metal, as r²SCAN did GaV₄S₈ in our tests, though most such metals had no gap in HSE06 either."], "caution": "Some of these results are doubtful; see the notes after them.", "structure": {"cell": {"a": 8.14, "b": 10.346, "c": 6.588, "beta": 111.63}, "sites": [["Cs", "2a", 0, 0, 0], ["Cs", "4b", 0.2124, 0.2117, 0.5745], ["Cr", "2a", 0.5416, 0, 0.1187], ["S", "2a", 0.5627, 0, 0.8077], ["S", "2a", 0.8005, 0, 0.3746], ["S", "4b", 0.392, 0.1647, 0.1357]], "relaxed_in": "r²SCAN+rVV10", "starting_structure": "a calculated one, made by putting other elements into a structure from the Materials Project or the Crystallography Open Database and relaxing it with the learned potential PET-OMat"}, "values": {"magnetic_order": "antiferromagnetic", "kind_of_order_is_decided_in_this_method": false, "net_moment_μB_per_formula_unit": 0.0, "site_moments_μB": {"Cr": [1.03, -1.03], "S3": [0.03, -0.03], "S1": [0.04, -0.04]}, "list_of_orders": [{"order": "parallel spins", "energy_meV_per_magnetic_atom": 0}, {"order": "the ground state's order (spins opposed in all of the Cr–Cr pairs at 6.60 Å and 1/3 at 7.27 Å)", "energy_meV_per_magnetic_atom": 2.9}, {"order": "spins opposed in none of the Cr–Cr pairs at 6.60 Å and 2/3 at 7.27 Å", "energy_meV_per_magnetic_atom": 3.8}, {"order": "spins opposed in all of the Cr–Cr pairs at 6.60 Å and all at 7.27 Å", "energy_meV_per_magnetic_atom": 16.1}]}, "ground_state": {"method": "r²SCAN+rVV10", "program": "dft", "energy_above_hull_meV_per_atom": 60}, "notes_on_the_results": {"notes": ["By their coarse meshes of k-points, the list's energies can be several meV off.", "The crystal's structure is within 0.1 Å of space group R3m.", "The crystal's relaxation began in space group I-43m with 8 atoms in the primitive cell, and didn't keep that symmetry.", "The crystal lies 60 meV per atom above another structure of this formula, one from Alexandria in space group Pnma.", "The magnetic order is undecided, since a start with parallel spins from this structure ends lower. The values are for the lowest order that the search found. Spins are opposed in 1/3 of the Cr–Cr pairs at 6.58 Å and in none at 8.14 Å. The spins form alternating (001) layers, 6.1 Å apart. In the usual cubic axes of the undistorted crystal, they are (110) layers. With its spins parallel, the net moment is 1.00 μB per formula unit, which counts the spin outside the spheres too.", "This is the lowest state, but for one that is told of below, found from 15 collinear starts. The list's distances and energies, per Cr, are from rougher runs with fewer k-points, on one structure from earlier in the search, far from the final one. With the two compared states relaxed and with the full k-points, this state lies 172 meV per Cr below parallel spins.", "This order ends lower than in the list, after a relaxation that strains the crystal by up to 14.9% and shifts atoms by up to 0.61 Å.", "A start with parallel spins that is relaxed from this order's structure ends 5.5 meV per Cr below it, whether or not its spins stayed parallel, which leaves the order in doubt. So the larger difference holds a change of structure, and isn't only a coupling of the spins.", "The starting structure's symmetry leaves electrons in a partly filled degenerate level, so strains that split it were tried too, and led to this state. Parallel spins weren't found with it split alike, so the difference between the two isn't a coupling of spins alone.", "The spins lie far apart for so large a coupling. So the final difference probably comes from a distortion or a state that only one of the orders reached."]}}